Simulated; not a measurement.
{"formula": "Hf3Fe4As4", "space_group": "Pm", "property": "altermagnetism and spin splitting", "method": {"name": "r²SCAN", "program": "dft", "known_error": "Its classing of a given order agreed with a second analysis for all 137 antiferromagnets in our tests, so it is as sure as the calculated order and structure."}, "notes": ["These values belong to the calculated collinear order, which may well not be the real one, and another order would have others.", "In the calculated order, spins are parallel out to 3.68 Å, and opposed in all of the Fe1–Fe2 pairs at 4.29 Å and in none of the Fe3–Fe4 pairs at 4.43 Å. An element's sites are numbered as they come in the structure. The real crystal's pattern can be another.", "The values leave out spin–orbit coupling.", "The remaining notes are on the crystal's structure and ground state.", "r²SCAN puts the magnetic metals Cr, Fe and Co too low in energy beside many of their compounds, so one that has been made can seem unstable, most of all where that element is among its competing phases.", "r²SCAN can give a metal moments that are too large, or that the real one lacks, and can choose the wrong order."], "structure": {"cell": {"a": 6.488, "b": 3.683, "c": 7.586, "beta": 89.62}, "sites": [["Hf", "1a", 0, 0, 0], ["Hf", "1a", 0.4916, 0, 0.8425], ["Hf", "1b", 0.5882, 0.5, 0.4961], ["Fe", "1a", 0.4415, 0, 0.229], ["Fe", "1a", 0.9173, 0, 0.6184], ["Fe", "1b", 0.1797, 0.5, 0.7218], ["Fe", "1b", 0.6716, 0.5, 0.1248], ["As", "1a", 0.2787, 0, 0.5209], ["As", "1a", 0.8203, 0, 0.3094], ["As", "1b", 0.2921, 0.5, 0.0542], ["As", "1b", 0.7972, 0.5, 0.81]], "relaxed_in": "r²SCAN", "starting_structure": "a calculated one from the Open Quantum Materials Database"}, "values": {"is_altermagnet": false, "largest_spin_moment_within_a_sphere_μB": 2.57}, "ground_state": {"method": "r²SCAN", "program": "dft", "energy_above_hull_meV_per_atom": 73, "magnetic_order": "antiferromagnetic"}, "notes_on_the_results": {"notes": ["It isn't an altermagnet, since a translation takes one spin's atoms to the other's, which makes the two spins' bands the same at every k-point. None of the orders that were searched is one."]}}